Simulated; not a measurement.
{"material": "amorphous SiO₂/largely crystalline HfO₂ with an oxide layer of 75% Pr and 25% Gd", "family": "dipole layers between amorphous silica and largely crystalline hafnia", "design": {"dopant": "Pr", "codopant": "Gd", "share": 25}, "added_cations_1e14_per_cm2": {"Gd": 1.81, "Pr": 5.44}, "method": "Learned potentials made this structure. NEP89 quenched the two films, and PET-MAD relaxed them, and then, with every mass set to 25 u, melted the middle of the stack at 5000 K, held it at 3200 K for 4.5 ps, cooled it to 1400 K in 9 ps and then to 100 K, and relaxed it. r²SCAN in VASP at 420 eV (PAW, Γ point, dipole correction) then relaxed it for up to 12 steps, towards 0.12 eV/Å. Atoms tagged 0 stayed where the potentials put them, and those tagged 2 moved as one body. A threshold shift is the vacuum step of a blank, which is the same stack with a layer of HfO₂, less this stack's. The learned potential is poor for open 4f shells, so it melted Y in place of Gd, and only the DFT relaxation tells the two apart. There Gd is trivalent, with its 4f electrons held in the core, so their levels are left out of the gap. The learned potential is poor for open 4f shells, so it melted La in place of Pr, and only the DFT relaxation tells the two apart. There Pr is trivalent, with its 4f electrons held in the core, so their levels are left out of the gap. Our DFT code has no PAW file of Eu, Gd or Yb with 4f in the core, so VASP calculated these cells. The undoped ones are our DFT code's.", "check_against_measurements": "This method missed its check: for six elements, differences between mean shifts were 0.32 V off, where 0.25 was allowed and predicting no change gives 0.44. That supports a large change's direction, and not its size. The other quantities are unchecked. Measured with Gd alone, in other stacks: about −0.35 V from a cap of unknown dose, though +0.11 V without the gate's silicon overlayer (Caraveo-Frescas et al., Applied Physics Letters, 2012). No measured shift was compared for Pr.", "limits": "There is no silicon channel, gate metal or fixed charge, and the layer was put at the interface by hand. The potentials have no explicit long-range electrostatics. PET-MAD's energies favour large dipoles more than r²SCAN's do, so it probably exaggerates differences between layers. The slab's free faces can set its gap. The melt's height is fixed by an assumed volume for each oxide, which the added thickness mostly repeats.", "note": "This is one small glass. Its step scatters from glass to glass by 0.6 to 1.2 V, depending on the layer, so only the mean of many is a prediction. A state's shares are of its weight inside VASP's PAW spheres, and another division would give other shares.", "caution": "Some of these results are doubtful; see the notes after them.", "zero_of_the_shifts": "The blank only adds HfO₂ to HfO₂, which should shift nothing, yet its vacuum step lies 0.26 ± 0.05 V from that of the stack with no layer, for an unknown cause. So the zero of these shifts is unsure by about that much, and those from the blank were mostly more negative than the measured ones.", "threshold_shift_of_all_cells_V": {"mean": -0.551, "standard_error": 0.065, "cells": 128, "mean_from_the_stack_with_no_layer": -0.287}, "r2SCAN": {"vacuum_step_hafnia_less_silica_eV": -1.219, "slab_gap_eV": 4.063, "highest_filled_state_shares": {"O": 0.89, "Si": 0.0, "Hf": 0.02, "Pr": 0.06, "Gd": 0.03}, "lowest_empty_state_shares": {"O": 0.14, "Si": 0.0, "Hf": 0.81, "Pr": 0.02, "Gd": 0.02}, "threshold_shift_V": -0.076, "largest_force_left_eV_per_angstrom": 0.485, "dopants": {"Gd": {"effective_coordination_number": 6.08, "oxygen_bond_angstrom": 2.318, "share_of_its_oxygens_on_Si": 0.0, "share_of_its_oxygens_on_Hf": 1.0}, "Pr": {"effective_coordination_number": 5.89, "oxygen_bond_angstrom": 2.429, "share_of_its_oxygens_on_Si": 0.41, "share_of_its_oxygens_on_Hf": 0.81}}, "Si_O_Si_bridges": 42, "oxygens_on_one_Si": 12, "O_O_bonds": 0}, "structure_from_the_learned_potentials": {"cell_angstrom": [10.5, 10.5, 29.0], "elements": "O O Si O O O O Si O O O Si O O O Si O Si Si O O O O O O O Si O Si Si O O O Si O O Si O Si O Si O O O O Si O O Si O Si O O O O Si O O Si O O Si Si O O Si Si O Si Si O O O O Hf O O O O O O O O O Hf Hf O Hf Hf O O Hf O Hf O O O Hf O Hf Hf O O O O O O Hf Hf O O O Hf Hf O O Hf O Hf O O Hf O O O Hf O O O O Hf Hf O Hf O O O Hf O O O O Hf Hf Pr O O Pr O Gd O O O O Pr O Gd Pr Pr O O Pr O O", "tags": "10001001100001100100101100100110101011111001100111110011100001001111001122121112221222121112211211212121222122111212121122221221111222112111212111111111111111111111", "positions_angstrom": [[6.46, 8.816, 9.721], [10.329, 9.98, 5.249], [3.38, 1.358, 5.952], [6.757, 5.049, 8.146], [1.0, 9.391, 9.586], [6.169, 8.656, 5.449], [4.841, 9.188, 7.631], [3.107, 7.745, 12.93], [6.236, 5.558, 13.112], [3.032, 5.545, 5.024], [8.821, 7.913, 5.325], [7.364, 7.682, 5.992], [7.902, 3.769, 6.177], [8.906, 7.042, 9.667], [3.155, 2.196, 10.16], [0.332, 0.782, 6.067], [10.494, 8.426, 7.357], [4.222, 2.042, 8.947], [10.331, 9.633, 8.446], [9.469, 2.91, 8.173], [10.009, 0.607, 12.824], [4.723, 3.605, 8.773], [5.643, 5.123, 10.654], [5.237, 0.776, 9.302], [10.488, 4.592, 6.469], [1.016, 7.548, 5.058], [8.715, 3.03, 9.625], [3.54, 8.05, 5.686], [9.413, 3.357, 6.612], [4.96, 5.445, 12.111], [5.479, 3.748, 14.973], [0.295, 0.471, 7.671], [9.224, 1.859, 10.606], [10.304, 8.426, 5.727], [4.229, 6.902, 12.078], [1.853, 0.997, 5.632], [2.234, 9.422, 10.621], [6.058, 6.214, 15.7], [2.866, 1.767, 11.683], [8.854, 2.968, 12.938], [8.841, 1.487, 12.165], [9.912, 2.078, 5.745], [6.963, 6.157, 5.689], [7.081, 2.977, 9.627], [0.602, 5.195, 8.91], [3.625, 4.202, 5.79], [1.872, 6.428, 7.189], [2.025, 8.32, 11.794], [7.915, 8.237, 9.082], [3.744, 9.276, 10.006], [6.082, 4.236, 9.378], [7.403, 0.813, 12.371], [3.558, 1.579, 7.559], [3.666, 2.724, 5.1], [1.962, 2.676, 12.663], [5.113, 9.634, 9.164], [4.198, 1.586, 12.623], [4.324, 0.111, 5.485], [2.386, 6.914, 5.706], [5.187, 4.408, 6.157], [7.48, 7.823, 7.592], [9.981, 5.76, 10.026], [4.714, 9.126, 6.03], [2.556, 3.998, 7.013], [3.902, 4.383, 12.709], [8.876, 3.316, 14.507], [6.38, 5.071, 14.637], [2.15, 0.298, 11.526], [6.7, 4.818, 6.534], [1.29, 4.928, 7.425], [8.348, 2.049, 15.455], [8.85, 9.586, 9.07], [6.414, 5.699, 23.912], [1.164, 8.453, 22.151], [3.306, 0.689, 16.659], [1.156, 5.726, 21.96], [2.387, 9.422, 16.534], [8.207, 4.034, 18.098], [4.517, 9.831, 18.101], [4.668, 8.455, 22.14], [4.666, 0.48, 21.955], [6.414, 0.449, 23.907], [6.369, 1.858, 19.973], [2.911, 5.701, 23.906], [9.916, 9.573, 22.449], [8.162, 1.736, 23.544], [3.042, 4.532, 20.343], [8.163, 6.985, 23.542], [1.218, 0.581, 19.83], [1.101, 9.322, 18.894], [10.058, 1.738, 19.607], [4.664, 1.738, 23.538], [4.662, 3.204, 22.149], [4.794, 0.585, 19.821], [6.307, 4.591, 20.323], [9.914, 8.138, 23.976], [7.904, 4.561, 14.888], [8.15, 1.009, 19.869], [6.412, 8.14, 23.963], [4.747, 5.866, 19.75], [4.664, 6.99, 23.533], [6.779, 9.725, 15.391], [6.412, 2.89, 23.973], [4.789, 1.333, 15.4], [1.16, 3.201, 22.148], [9.911, 5.696, 23.912], [8.17, 8.45, 22.151], [2.963, 8.524, 18.572], [9.909, 4.32, 22.442], [9.91, 2.888, 23.969], [2.991, 1.729, 20.3], [9.919, 4.456, 20.338], [8.166, 5.185, 19.694], [2.91, 4.321, 22.442], [9.49, 9.761, 20.287], [2.917, 8.14, 23.963], [8.179, 8.384, 19.576], [9.917, 0.448, 23.921], [2.908, 5.602, 16.867], [7.776, 0.979, 17.857], [2.911, 2.889, 23.969], [2.917, 9.572, 22.438], [8.169, 0.474, 21.964], [4.665, 5.725, 21.956], [4.35, 4.592, 18.086], [1.162, 1.736, 23.541], [2.918, 0.448, 23.905], [6.646, 6.934, 19.275], [1.902, 1.59, 18.032], [6.638, 9.755, 20.189], [8.499, 0.049, 16.079], [6.414, 4.321, 22.443], [8.16, 3.197, 22.149], [1.161, 6.987, 23.54], [4.461, 1.871, 18.097], [4.174, 7.069, 17.625], [8.161, 5.724, 21.96], [3.058, 3.133, 18.901], [9.43, 6.837, 19.415], [3.11, 9.749, 20.293], [1.159, 0.478, 21.96], [1.543, 6.954, 17.59], [6.42, 9.573, 22.438], [3.719, 2.86, 14.261], [5.682, 10.418, 13.451], [1.658, 4.378, 18.02], [10.292, 0.482, 16.909], [6.406, 2.859, 17.137], [2.286, 1.533, 15.153], [1.051, 5.905, 19.733], [10.346, 3.75, 15.004], [2.772, 4.378, 15.33], [3.729, 9.071, 13.615], [0.236, 5.951, 11.42], [1.148, 10.251, 13.912], [3.086, 7.048, 19.946], [0.24, 8.712, 16.991], [10.318, 2.714, 17.294], [6.11, 8.094, 16.861], [9.787, 9.257, 15.119], [2.233, 6.863, 13.962], [1.191, 4.902, 13.176], [8.4, 8.84, 17.645], [8.969, 4.508, 10.202]]}, "structure_after_r2SCAN": {"cell_angstrom": [10.5, 10.5, 29.0], "elements": "O O Si O O O O Si O O O Si O O O Si O Si Si O O O O O O O Si O Si Si O O O Si O O Si O Si O Si O O O O Si O O Si O Si O O O O Si O O Si O O Si Si O O Si Si O Si Si O O O O Hf O O O O O O O O O Hf Hf O Hf Hf O O Hf O Hf O O O Hf O Hf Hf O O O O O O Hf Hf O O O Hf Hf O O Hf O Hf O O Hf O O O Hf O O O O Hf Hf O Hf O O O Hf O O O O Hf Hf Pr O O Pr O Gd O O O O Pr O Gd Pr Pr O O Pr O O", "tags": "10001001100001100100101100100110101011111001100111110011100001001111001122121112221222121112211211212121222122111212121122221221111222112111212111111111111111111111", "positions_angstrom": [[6.442, 8.868, 9.721], [10.329, 9.98, 5.249], [3.38, 1.358, 5.952], [6.757, 5.049, 8.146], [0.964, 9.339, 9.614], [6.169, 8.656, 5.449], [4.841, 9.188, 7.631], [3.321, 7.905, 12.926], [6.363, 5.713, 12.845], [3.032, 5.545, 5.024], [8.821, 7.913, 5.325], [7.364, 7.682, 5.992], [7.902, 3.769, 6.177], [8.925, 7.148, 9.671], [2.968, 2.19, 9.976], [0.332, 0.782, 6.067], [10.494, 8.426, 7.357], [4.19, 2.06, 8.932], [10.331, 9.633, 8.446], [9.469, 2.91, 8.173], [9.738, 1.024, 13.303], [4.723, 3.605, 8.773], [5.674, 5.278, 10.464], [5.215, 0.804, 9.322], [10.488, 4.592, 6.469], [1.016, 7.548, 5.058], [8.769, 3.12, 9.639], [3.54, 8.05, 5.686], [9.413, 3.357, 6.612], [5.051, 5.614, 11.904], [5.719, 3.869, 14.707], [0.295, 0.471, 7.671], [9.416, 2.088, 10.729], [10.304, 8.426, 5.727], [4.346, 7.082, 11.949], [1.853, 0.997, 5.632], [2.198, 9.431, 10.652], [5.572, 6.462, 15.252], [2.74, 1.837, 11.52], [9.096, 3.581, 12.819], [8.891, 2.012, 12.297], [9.912, 2.078, 5.745], [6.963, 6.157, 5.689], [7.125, 2.988, 9.66], [0.605, 5.215, 8.895], [3.625, 4.202, 5.79], [1.872, 6.428, 7.189], [2.086, 8.352, 11.877], [7.902, 8.288, 9.069], [3.704, 9.337, 10.009], [6.108, 4.223, 9.347], [7.367, 1.551, 12.385], [3.558, 1.579, 7.559], [3.666, 2.724, 5.1], [1.886, 2.83, 12.437], [5.08, 9.661, 9.156], [4.159, 1.678, 12.303], [4.324, 0.111, 5.485], [2.386, 6.914, 5.706], [5.187, 4.408, 6.157], [7.48, 7.823, 7.592], [9.996, 5.853, 9.993], [4.714, 9.126, 6.03], [2.556, 3.998, 7.013], [3.995, 4.524, 12.448], [9.018, 3.986, 14.387], [6.352, 5.33, 14.404], [2.008, 0.349, 11.493], [6.7, 4.818, 6.534], [1.29, 4.928, 7.425], [8.621, 2.618, 15.208], [8.824, 9.653, 9.018], [6.793, 5.947, 23.362], [1.543, 8.701, 21.602], [3.659, 0.86, 16.251], [1.534, 5.974, 21.41], [2.673, 9.664, 16.08], [8.652, 4.25, 17.622], [4.895, 10.024, 17.598], [5.046, 8.703, 21.59], [5.045, 0.728, 21.405], [6.793, 0.697, 23.358], [6.809, 2.04, 19.284], [3.29, 5.949, 23.356], [10.295, 9.821, 21.899], [8.541, 1.984, 22.995], [3.433, 4.769, 19.79], [8.542, 7.233, 22.992], [1.663, 0.884, 19.323], [1.463, 9.647, 18.405], [10.419, 1.906, 19.05], [5.043, 1.986, 22.988], [5.041, 3.452, 21.599], [5.153, 0.852, 19.3], [6.677, 4.808, 19.78], [10.292, 8.386, 23.427], [7.924, 5.142, 14.813], [8.573, 1.092, 19.237], [6.79, 8.389, 23.414], [5.068, 6.117, 19.202], [5.042, 7.238, 22.983], [7.164, 9.885, 14.868], [6.79, 3.138, 23.423], [5.086, 1.41, 14.916], [1.538, 3.449, 21.599], [10.29, 5.944, 23.362], [8.548, 8.698, 21.602], [3.29, 8.742, 18.127], [10.288, 4.568, 21.892], [10.289, 3.136, 23.42], [3.401, 2.028, 19.749], [10.289, 4.672, 19.825], [8.547, 5.389, 19.185], [3.289, 4.569, 21.892], [9.819, 9.919, 19.756], [3.296, 8.388, 23.413], [8.472, 8.497, 19.218], [10.296, 0.696, 23.371], [3.421, 5.996, 16.165], [8.259, 1.135, 17.229], [3.29, 3.138, 23.419], [3.296, 9.821, 21.888], [8.548, 0.722, 21.414], [5.044, 5.973, 21.406], [4.751, 4.828, 17.534], [1.541, 1.985, 22.991], [3.297, 0.697, 23.356], [6.998, 7.112, 18.792], [2.239, 1.83, 17.541], [6.968, 9.954, 19.694], [8.892, 0.419, 15.214], [6.792, 4.57, 21.893], [8.539, 3.445, 21.599], [1.539, 7.235, 22.991], [4.792, 2.069, 17.579], [4.61, 7.315, 17.406], [8.54, 5.972, 21.41], [3.42, 3.444, 18.292], [9.813, 7.048, 18.819], [3.478, 10.039, 19.767], [1.538, 0.726, 21.41], [2.018, 7.23, 17.112], [6.799, 9.821, 21.888], [3.997, 3.008, 13.952], [5.819, 10.604, 13.117], [2.014, 4.636, 17.465], [10.679, 0.729, 16.073], [6.824, 3.03, 16.857], [2.589, 1.757, 14.829], [1.456, 6.109, 19.159], [10.482, 4.483, 14.845], [3.052, 4.437, 14.995], [3.896, 9.292, 13.466], [0.295, 6.058, 11.349], [1.351, 10.483, 13.91], [3.416, 7.329, 19.554], [0.346, 8.794, 16.726], [10.691, 2.961, 16.835], [6.47, 8.382, 16.484], [10.059, 9.246, 14.746], [2.704, 6.95, 14.086], [1.434, 5.058, 13.011], [8.598, 8.974, 17.324], [8.926, 4.648, 10.101]]}, "notes_on_the_results": {"known_limit": "Where our DFT code holds a lanthanide's 4f shell in the core, it uses pslibrary's PAW files with an added f projector. That projector was set by agreement with VASP, so a repeat in VASP isn't wholly independent. "}, "run_times": ["melt and quench of 2 cells with the learned potential PET-MAD, 64 runs (164 atoms): 1,934 to 5,823 s each on 4 vCPUs (AMD EPYC, Intel Xeon).", "r²SCAN relaxation in VASP, 128 runs (164 atoms): 898 to 4,539 s each on 16 vCPUs (AMD EPYC, Intel Xeon).", "HSE06 single point in VASP, 4 runs (164 atoms): 1,324 to 2,390 s each on 16 vCPUs (AMD EPYC, Intel Xeon)."]}